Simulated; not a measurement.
{"formula": "Au2Ga3", "space_group": "P-3m1", "property": "optical response and colour of a metal", "method": {"name": "r²SCAN", "program": "dft", "known_error": "In our tests on 21 metals, its reflectance near 633 nm missed the measured one by 4 percentage points in the median, but by 19 to 28 in copper, TiN and AuAl₂, and in an earlier test by 38 in VN."}, "notes": ["The spectrum is that of independent particles, without local fields or spin–orbit coupling. The free electrons' damping isn't calculated, but taken as 0.1 eV. The transitions between bands are smeared by 0.1 eV, and their lifetimes, which would smooth peaks and dips, are left out.", "A reflectance is a flat surface's at normal incidence, and the colour is that of its mirror reflection in daylight. They and ε are means over polarisations. The film is free-standing and has that mean ε, and the sunlight is AM1.5G. The sphere is far smaller than the wavelength, and a value for a range is a mean over photon energy. The dip is the lowest clear local minimum from 390 to 750 nm, and its place is only rough.", "r²SCAN puts the filled d bands of Au too high, so any transitions from them begin too low, in a true metal by some tenths of an eV.", "The lowest plasmon is taken as the first energy at which ε₁ rises through zero with an ε₂ under 2, or under 5 if that zero is sharp. The strongest peak of energy loss can lie far higher. Over 8 eV ε₁ often grazes zero, so the plasmon can be many eV wide, and another zero could have counted. Its energy hasn't been tested against measurement."], "values": {"unscreened_plasma_energy_of_free_electrons_eV": 8.0, "least_unscreened_plasma_energy_over_polarisations_eV": 7.56, "polarisation_of_plasmon_and_onset": "none, as they are those of the mean ε", "lowest_plasmon_eV": 11.44, "interband_onset_eV": null, "reflectance_percent": {"450 nm": 79, "550 nm": 79, "633 nm": 82, "650 nm": 82}, "permittivity_at_633_nm": {"ε1": -27, "ε2": 19}, "dip_in_reflectance": {"wavelength_nm": 490, "reflectance_percent": 75}, "interband_ε2": {"0.5 eV": 77, "0.75 eV": 60, "1 eV": 54, "1.25 eV": 37, "1.5 eV": 38, "2 eV": 17, "3 eV": 7.1, "5 eV": 3.3}, "plasmonic_quality_−ε1/ε2_at_633_nm": 1.4, "colour_CIELAB": {"L*": 91, "a*": 2, "b*": 1, "C*": 2}, "sunlight_absorbed_by_an_opaque_piece_percent": 18, "daylight_through_a_10_nm_film_percent": 19, "width_of_hyperbolic_range_eV": 0.0, "absorption_of_a_small_sphere_in_water_um2_per_um3": {"400 to 700 nm": 8.8, "700 to 1350 nm": 1.9}, "mean_interband_ε2_from_800_to_2500_nm": 50}, "structure": {"cell": {"a": 4.254, "c": 6.05}, "sites": [["Au", "2d", "1/3", "2/3", 0.2089], ["Ga", "1a", 0, 0, 0], ["Ga", "2d", "1/3", "2/3", 0.6509]], "relaxed_in": "r²SCAN", "starting_structure": "a calculated one from the Alexandria database"}, "ground_state": {"method": "r²SCAN", "program": "dft", "energy_above_hull_meV_per_atom": 90, "magnetic_order": "none"}, "notes_on_the_results": {"notes": ["The free electrons' plasma energy is 8.00 eV (8.2 across c and 7.6 along c). With the transitions between bands, the lowest plasmon lies at 11.44 eV, where the mean ε₁ rises through zero and ε₂, with the free electrons' part, is 1.3.", "Up to 8 eV, the mean ε₂ of the transitions between bands has a local peak of 5.0 at 4.4 eV. It is already over 1 at 0.3 eV, the lowest energy that is looked at, so no onset is given. A clear window, in which it stays under 1 just above the plasmon, is looked for only where the plasmon lies under 5 eV.", "At 633 nm, depending on the polarisation, it reflects 83% across c and 79% along c, a contrast of 4 points.", "The absorption of a small sphere of it in water has no strong, clear peak between 0.5 and 5 eV, but rises to 161 μm² per μm³ by 5 eV. The sphere's plasmon needs ε₁ near −3.5 and a small ε₂."]}, "run_times": {"this_property": ["r²SCAN single point with independent-particle optics (5 atoms, 700 k-points, 70 bands, k·p interpolation between the k-points): 50 s on 4 vCPUs (AMD EPYC)."]}}